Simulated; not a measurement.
{"reaction": "[In(H₂O)₆]³⁺ + C₅H₅N ⇌ [In(C₅H₅N)(H₂O)₅]³⁺ + H₂O", "what": "Binding of C₅H₅N, to give In(III) with 1 × pyridine, at a net charge of +3", "ligand": {"name": "pyridine", "as_a_neutral_molecule": "C₅H₅N", "SMILES_without_its_movable_protons,_and_with_its_donors_numbered": "c1cccc[n:1]1"}, "about": "An equilibrium in water at 25 °C and infinite dilution, of the sort that decides what wet etches, cleans and polishes dissolve and keep in solution. A complex here has one central atom, and is given in its lowest form found, with whatever number of bound waters that has. Ions and ligands are crossed to fill series, so many of these species would really precipitate, polymerise or react further, or form too slowly to be seen, and none of that is considered.", "series": ["Binding of C₅H₅N, to give M(III) with 1 × pyridine, at a net charge of +3", "Binding of L, with a charge of 0, to give In(III) with 1 × L, at a net charge of +3", "Binding of C₅H₅N, to give In(III) with n × pyridine, at a net charge of +3"], "method": {"solvent": "There are two models of the water, both inside a continuum. The fuller one gives each solute 12 explicit outer waters, beyond any that are bound to its centre. The other has no outer waters. The continuum has no hydrogen bonds, and hydrates small or highly charged ions too weakly, so without outer waters a reaction that neutralises charge is often too favourable by many powers of ten.", "structures": "The learned potential OrbMol-v2, with a cheap continuum and corrections from DFT, searched the number of bound waters, the donors, the protons' places, the shape and the conformation. The lowest forms were then relaxed in B3LYP-D4 by PySCF, in C-PCM water with SMD's radii, with def2-SVP on H to F, def2-TZVP on heavier atoms (less the main groups' f functions), and diffuse functions on N, chalcogens and halogens. They were ranked by their free energy in ωB97M-V, the main method, less 8 kJ/mol for each bound water, which is our estimate of its gain from outer waters. The lowest was given outer waters, as were any close second and any likely form with one or two more bound waters, which may last only among outer ones. The lowest of those was then taken, by that method and the potential's vibrations, or by DFT's own where those were in doubt. It's used in every method. The model with no outer waters uses the form from which that cluster was begun, which needn't be its own lowest. Except under its clusters, a species is described below as it is with no outer waters.", "outer_waters": "The learned potential searched about 250 arrangements of the outer waters on that form, and B3LYP-D4 relaxed the whole of the likeliest cluster in which the solute keeps its protons and ligands. Its vibrations are from one-sided differences of DFT's forces, less the potential's estimate of their anharmonic error. A solute X has the chemical potential of X(H₂O)₁₂, less that of (H₂O)₁₂ at a twelfth of the liquid's concentration. One minimum so stands for the liquid's many arrangements. Bound waters may come off as it relaxes, which leaves more than 12 outer ones, and those further ones are subtracted at water's own chemical potential. The solute's conformation isn't searched again among the waters, so it may keep an inner hydrogen bond that they would really open. A free ligand, or an ion with only water's ligands, usually has the mean of two or three independent searches. Any CCSD(T) value with outer waters is ωB97M-V's, plus what CCSD(T) changes in the reaction without them, in which each proton is for this counted as H₃O⁺ less H₂O. There is none if a species has another form among the waters.", "free_energies": "All methods share the terms for nuclear motion: a rigid rotor with B3LYP-D4's unscaled harmonic vibrations, from differences of its forces, with Grimme's free-rotor entropy for modes under about 100 cm⁻¹. Small imaginary wavenumbers, which waters' nearly free turns often give, count as real. The terms include the spin's multiplicity and the symmetry number, which for a complex and its clusters is that of its donors on the nearest ideal polyhedron, halved if it's chiral and its ligand isn't. A linear complex has the whole molecule's, if that is larger. Other forms, conformers and orbital degeneracy aren't counted. Solutes are at 1 mol/L, and water is the pure liquid.", "energies": "Final energies are single points by PySCF, in the def2-TZVPD basis with density fitting, in SMD's continuum of water at 25 °C, with SMD18's radii for Br and I and at least 2 Å for each metal. Elements past Kr have def2's scalar-relativistic core potentials, and there is no other relativity, no spin–orbit coupling and no counterpoise correction. The second continuum is C-PCM, with 1.2 times the van der Waals radii (1.32 Å for H, and at least 2.4 Å for metals) and no surface tensions. The values in a vacuum are on the same structures. There most ions with two or more negative charges don't bind their last electrons, which only the basis holds in. CCSD(T) is a composite estimate of its basis limit in a vacuum, with ωB97M-V's solvation energy added: Hartree–Fock in quadruple zeta, MP2's correlation extrapolated from triple and quadruple zeta (both by PySCF), and Psi4's DLPNO-CCSD(T) less its local MP2 in triple zeta, with its normal cut-offs, but for a tight one on pairs and looser ones on triples. The bases are jun-cc-pV(n+d)Z for H, B to F and Al to Cl, cc-pwCVnZ for the d block, and aug-cc-pwCVnZ less its highest diffuse shell for the heavier p block, with core potentials from Cu on. The d block's outer cores and the heavier p block's d shells are correlated, and other cores are frozen. On 14 small reactions of ours, the local approximation was 0.014 eV (0.6% of their mean size) from canonical CCSD(T) on average, and at most 0.04 eV (3%), and bound every complex a little too weakly.", "water": "With outer waters, a water molecule's chemical potential is the step from (H₂O)₁₂ to (H₂O)₁₃, by the means of about 16 searches of each. Without them, it's that of one molecule in the continuum, at 55.34 mol/L.", "properties": "Charges, spins and Wiberg's bond orders are of ωB97M-V's orbitals in SMD, in intrinsic atomic orbitals that are built on the free atoms' Hartree–Fock orbitals. The frontier levels are that calculation's too, where the lowest empty one is often a diffuse state, and the dipole is about the centre of mass.", "tests": "Of 464 species that were searched again with twice the starts, 13 came out over 14 kJ/mol lower with outer waters, which is 2.5 powers of ten in a constant, and 13 as much higher. The largest fall was 25 kJ/mol. Of 925 searches of outer waters on ions that had several, 1 ended over 25 kJ/mol above their middle one, or the lower of two. Such a stray is left out, but wouldn't be noticed in a complex with a ligand, which nearly always has only one. In 189 reactions with no outer waters, ωB97M-V/def2-QZVPPD was 2.9 kJ/mol from the main method on average (4.2% of their free energies' mean size). In 189 reactions with no outer waters, ωB97M-V by Psi4 was 0.9 kJ/mol from the main method on average (1.3% of their free energies' mean size).", "runs": "The runs below include those on rival forms, whose warnings needn't apply to the forms that are used."}, "results": [{"model": "with 12 outer waters", "equation": "[In(H₂O)₆]³⁺ + C₅H₅N ⇌ [In(C₅H₅N)(H₂O)₅]³⁺ + H₂O", "known_error": "Against 553 binding constants that were measured, or follow from measured constants, ωB97M-V's values with 12 outer waters were 2.5 powers of ten off on average (50% of their mean size), with a mean error of +1.8. The other methods' average misses were: PBE0-D3(BJ) 3.3, r²SCAN-D4 2.9, CCSD(T) 2.5 (on 131). Between like-charged cases that differ only in the ion or the ligand, the 2741 changes were off by 67% of their measured mean size, and 92% of the 1754 of a power of ten or more had the right sign. Within one oxidation state, the 2708 changes were off by 67% of their measured mean size, and 92% of the 1736 of a power of ten or more had the right sign. The check of ωB97M-V, whose marks were 2 powers of ten, 50% and 85%, was missed. For the 270 with a ligand that we class, like this one, as binding by one donor, the mean error was +0.3, with a standard deviation of 1.9. For the 17 with this ion, the mean error was +0.4, with a standard deviation of 2.4. Too few have this case's charges or this ligand to give an error for those.", "scatter": "Independent searches of one solute's outer waters scatter by about 6 kJ/mol, which here is a standard deviation of about 1.4 in the value.", "log₁₀ K of binding": {"ωB97M-V": 5.7, "PBE0-D3(BJ)": 6.7, "r²SCAN-D4": 6.0, "CCSD(T)": 5.9}, "agreement": "The 4 methods agree in sign, and span 1.0, or 18% of ωB97M-V's value. They share the structures and the model of the water, whose errors aren't in that spread."}, {"model": "with no outer waters", "equation": "[In(H₂O)₆]³⁺ + C₅H₅N ⇌ [In(C₅H₅N)(H₂O)₅]³⁺ + H₂O", "known_error": "Against 553 binding constants that were measured, or follow from measured constants, ωB97M-V's values with no outer waters were 9.3 powers of ten off on average (185% of their mean size), with a mean error of +9.3. The other methods' average misses were: PBE0-D3(BJ) 10.0, r²SCAN-D4 10.1, LC-ωPBE-D3(BJ) 10.4, CCSD(T) 9.1 (on 188). Between like-charged cases that differ only in the ion or the ligand, the 2741 changes were off by 121% of their measured mean size, and 93% of the 1754 of a power of ten or more had the right sign. Within one oxidation state, the 2708 changes were off by 120% of their measured mean size, and 93% of the 1736 of a power of ten or more had the right sign. The check of ωB97M-V, whose marks were 2 powers of ten, 50% and 85%, was missed. For the 270 with a ligand that we class, like this one, as binding by one donor, the mean error was +6.9, with a standard deviation of 5.1. For the 17 with this ion, the mean error was +11.2, with a standard deviation of 5.1. Too few have this case's charges or this ligand to give an error for those.", "log₁₀ K of binding": {"ωB97M-V": 4.3, "PBE0-D3(BJ)": 5.0, "r²SCAN-D4": 4.3, "LC-ωPBE-D3(BJ)": 5.4, "CCSD(T)": 4.4}, "agreement": "The 5 methods agree in sign, and span 1.1, or 26% of ωB97M-V's value. They share the structures and the model of the water, whose errors aren't in that spread.", "in_another_continuum": {"ωB97M-V in C-PCM": 5.9}}], "free_energy's_parts_kJ_per_mol": {"ωB97M-V energy in a vacuum": -210.7, "ωB97M-V SMD solvation": 169.3, "B3LYP-D4 nuclear motion, with spin and symmetry": 17.0, "total with no outer waters": -24.4, "ωB97M-V change to the model with outer waters": -8.4, "total with 12 outer waters": -32.7}, "species": [{"species": "[In(H₂O)₆]³⁺", "spin": "singlet", "coordination_number": 6, "shape": "octahedral", "bonds_to_the_centre": [{"donor": "H₂O", "B3LYP-D4_lengths_Å": [2.191, 2.192, 2.193, 2.193, 2.197, 2.199], "ωB97M-V_bond_orders": [0.33, 0.33, 0.33, 0.33, 0.33, 0.33]}], "ωB97M-V_charges_e": {"In": 1.79, "H₂O, on average": 0.2}, "most_positive_proton": {"on": "O", "ωB97M-V_charge_e": 0.451, "B3LYP-D4_bond_length_Å": 0.974}, "ωB97M-V_levels_eV": {"highest filled": -13.05, "lowest empty": -0.287}, "ωB97M-V_dipole_D": 6.04, "ωB97M-V_SMD_solvation_energy_kJ_per_mol": -1974.4, "CCSD_T1_diagnostic": 0.0109, "B3LYP-D4_zero_point_energy_kJ_per_mol": 389.9, "symmetry_number": 24, "searched": {"relaxations by the learned potential": 264, "constitutions ranked by DFT": 9, "forms that DFT began to relax": 6}, "other_forms": [{"form": "[In(H₂O)₇]³⁺", "spin": "singlet", "shape": "capped trigonal prismatic", "donors": {"H₂O": 7}, "free_energy_above_it_with_no_outer_waters_kJ_per_mol": {"ωB97M-V": 15.3, "PBE0-D3(BJ)": 21.7, "r²SCAN-D4": 11.4, "LC-ωPBE-D3(BJ)": 23.9}}, {"form": "[In(H₂O)₈]³⁺", "spin": "singlet", "shape": "square antiprismatic", "donors": {"H₂O": 8}, "free_energy_above_it_with_no_outer_waters_kJ_per_mol": {"ωB97M-V": 23.5, "PBE0-D3(BJ)": 35.5, "r²SCAN-D4": 18.6, "LC-ωPBE-D3(BJ)": 40.1}}], "forms_compared_with_outer_waters": {"about": "Each is from its own search, and as DFT left it. Their free energies are by ωB97M-V and the learned potential's vibrations, and are unsure by about 10 kJ/mol. ", "forms": [{"form": "[In(H₂O)₆]³⁺", "spin": "singlet", "shape": "octahedral", "donors": {"H₂O": 6}, "free_energy_kJ_per_mol": 0}, {"form": "[In(H₂O)₈]³⁺", "spin": "singlet", "shape": "dodecahedral", "donors": {"H₂O": 8}}]}, "its_clusters_with_outer_waters": [{"hydrogen_bonds_given_to_the_outer_waters": 12, "hydrogen_bonds_taken_from_them": 3, "ωB97M-V_charge_on_them_e": 0.91, "B3LYP-D4_bonds_to_the_centre_Å": {"H₂O": [2.196, 2.199, 2.2, 2.203, 2.204, 2.215]}, "ωB97M-V_chemical_potential_less_that_with_no_outer_waters_kJ_per_mol": -68.6}, {"hydrogen_bonds_given_to_the_outer_waters": 12, "hydrogen_bonds_taken_from_them": 2, "ωB97M-V_charge_on_them_e": 0.98, "B3LYP-D4_bonds_to_the_centre_Å": {"H₂O": [2.168, 2.185, 2.198, 2.198, 2.219, 2.233]}, "ωB97M-V_chemical_potential_less_that_with_no_outer_waters_kJ_per_mol": -74.7}]}, {"species": "C₅H₅N", "spin": "singlet", "ωB97M-V_most_negative_donor's_charge_e": -0.41, "ωB97M-V_levels_eV": {"highest filled": -9.622, "lowest empty": 1.202}, "ωB97M-V_dipole_D": 3.32, "ωB97M-V_SMD_solvation_energy_kJ_per_mol": -19.4, "CCSD_T1_diagnostic": 0.0114, "B3LYP-D4_zero_point_energy_kJ_per_mol": 232.2, "symmetry_number": 2, "searched": {"relaxations by the learned potential": 88, "constitutions ranked by DFT": 1, "forms that DFT began to relax": 1}, "its_clusters_with_outer_waters": [{"hydrogen_bonds_given_to_the_outer_waters": 0, "hydrogen_bonds_taken_from_them": 1, "ωB97M-V_charge_on_them_e": -0.12, "ωB97M-V_chemical_potential_less_that_with_no_outer_waters_kJ_per_mol": 17.3}, {"hydrogen_bonds_given_to_the_outer_waters": 0, "hydrogen_bonds_taken_from_them": 1, "ωB97M-V_charge_on_them_e": -0.11, "ωB97M-V_chemical_potential_less_that_with_no_outer_waters_kJ_per_mol": 18.2}, {"hydrogen_bonds_given_to_the_outer_waters": 0, "hydrogen_bonds_taken_from_them": 2, "ωB97M-V_charge_on_them_e": -0.12, "ωB97M-V_chemical_potential_less_that_with_no_outer_waters_kJ_per_mol": 18.0}]}, {"species": "[In(C₅H₅N)(H₂O)₅]³⁺", "spin": "singlet", "coordination_number": 6, "shape": "octahedral", "opposite_each_other": ["H₂O and H₂O", "H₂O and H₂O", "H₂O and ring N of C₅H₅N"], "bonds_to_the_centre": [{"donor": "ring N of C₅H₅N", "B3LYP-D4_lengths_Å": [2.192], "ωB97M-V_bond_orders": [0.42]}, {"donor": "H₂O", "B3LYP-D4_lengths_Å": [2.214, 2.216, 2.216, 2.217, 2.221], "ωB97M-V_bond_orders": [0.32, 0.31, 0.32, 0.31, 0.32]}], "ωB97M-V_charges_e": {"In": 1.71, "C₅H₅N": 0.32, "H₂O, on average": 0.2}, "most_positive_proton": {"on": "O", "ωB97M-V_charge_e": 0.448, "B3LYP-D4_bond_length_Å": 0.974}, "ωB97M-V_levels_eV": {"highest filled": -10.319, "lowest empty": -0.147}, "ωB97M-V_dipole_D": 12.87, "ωB97M-V_SMD_solvation_energy_kJ_per_mol": -1793.7, "CCSD_T1_diagnostic": 0.0117, "B3LYP-D4_zero_point_energy_kJ_per_mol": 564.6, "symmetry_number": 4, "searched": {"relaxations by the learned potential": 176, "constitutions ranked by DFT": 5, "forms that DFT began to relax": 9}, "other_forms": [{"form": "[In(C₅H₅N)(H₂O)₆]³⁺", "spin": "singlet", "shape": "pentagonal bipyramidal", "donors": {"ring N of C₅H₅N": 1, "H₂O": 6}, "free_energy_above_it_with_no_outer_waters_kJ_per_mol": {"ωB97M-V": 17.5, "PBE0-D3(BJ)": 23.6, "r²SCAN-D4": 15.3, "LC-ωPBE-D3(BJ)": 25.9}}], "B3LYP-D4_harmonic_wavenumbers_cm⁻¹": "34i 18 43 55 66 73 88 101 111 114 125 134 141 143 148 174 202 212 314 325 364 369 383 402 434 470 477 480 484 487 658 661 664 666 673 678 704 733 774 889 979 1017 1045 1052 1057 1087 1103 1154 1231 1331 1384 1486 1518 1573 1581 1583 1584 1602 1627 1668 3207 3219 3222 3229 3232 3714 3716 3720 3720 3723 3789 3790 3793 3793 3795", "B3LYP-D4_atoms_Å": "In 0.000 0.000 0.000; C -0.810 2.644 1.388; C -1.380 3.501 2.323; C -2.071 2.954 3.407; C -2.170 1.565 3.522; C -1.579 0.766 2.550; N -0.914 1.304 1.506; H -0.260 3.023 0.525; H -1.279 4.579 2.195; H -2.528 3.604 4.156; H -2.700 1.097 4.352; H -1.632 -0.323 2.593; O -1.761 -1.343 -0.079; O 0.920 -1.359 -1.489; O -0.862 1.126 -1.710; O 1.872 1.184 -0.085; O 0.857 -1.378 1.506; H -0.353 1.065 -2.538; H -2.302 -1.263 -0.884; H 1.619 -0.956 -2.035; H 1.150 -0.966 2.338; H 2.058 1.603 -0.944; H -1.572 -2.292 0.029; H 0.298 -1.779 -2.109; H 2.677 0.694 0.158; H -1.026 2.074 -1.562; H 1.607 -1.911 1.187", "forms_compared_with_outer_waters": {"about": "Each is from its own search, and as DFT left it. Their free energies are by ωB97M-V and the learned potential's vibrations, and are unsure by about 10 kJ/mol. ", "forms": [{"form": "[In(C₅H₅N)(H₂O)₅]³⁺", "spin": "singlet", "shape": "octahedral", "donors": {"ring N of C₅H₅N": 1, "H₂O": 5}, "free_energy_kJ_per_mol": 0}, {"form": "[In(C₅H₅N)(H₂O)₆]³⁺", "spin": "singlet", "shape": "pentagonal bipyramidal", "donors": {"ring N of C₅H₅N": 1, "H₂O": 6}, "free_energy_kJ_per_mol": 43}]}, "its_clusters_with_outer_waters": [{"hydrogen_bonds_given_to_the_outer_waters": 10, "hydrogen_bonds_taken_from_them": 1, "ωB97M-V_charge_on_them_e": 0.87, "B3LYP-D4_bonds_to_the_centre_Å": {"ring N of C₅H₅N": [2.249], "H₂O": [2.184, 2.195, 2.195, 2.199, 2.223]}, "ωB97M-V_chemical_potential_less_that_with_no_outer_waters_kJ_per_mol": -71.2}], "the_first_cluster's_B3LYP-D4_atoms_Å": "In 0.000 0.000 0.000; C -1.177 1.782 2.316; C -2.109 2.436 3.116; C -3.467 2.295 2.820; C -3.847 1.506 1.732; C -2.857 0.884 0.978; N -1.550 1.021 1.270; H -0.106 1.862 2.507; H -1.768 3.044 3.955; H -4.222 2.796 3.431; H -4.895 1.370 1.464; H -3.105 0.259 0.118; O -1.317 -1.744 -0.197; O 1.424 -1.098 -1.308; O -0.942 1.050 -1.682; O 1.429 1.669 0.078; O 0.858 -0.697 1.884; H -0.431 1.058 -2.538; H -1.665 -1.909 -1.116; H 2.259 -0.602 -1.546; H 0.281 -1.353 2.376; H 1.605 2.025 -0.831; H -0.934 -2.604 0.129; H 1.010 -1.362 -2.182; H 2.324 1.361 0.416; H -1.865 0.808 -1.948; H 1.779 -1.077 1.880; O 0.288 -1.695 -3.632; H 0.640 -2.423 -4.166; H -0.647 -1.932 -3.407; O -0.223 -3.982 0.792; H 0.718 -3.941 0.485; H -0.564 -4.852 0.534; O 2.294 -3.413 -0.071; H 2.020 -2.637 -0.616; H 2.798 -3.994 -0.661; O -3.254 0.426 -2.924; H -4.156 0.703 -2.705; H -3.026 0.851 -3.786; O -2.228 1.538 -5.229; H -2.439 1.086 -6.062; H -2.437 2.472 -5.391; O 3.632 0.254 -1.981; H 3.221 1.096 -2.297; H 4.180 -0.078 -2.707; O 3.320 -1.740 1.808; H 3.125 -2.478 1.181; H 3.668 -2.143 2.617; O 2.046 2.397 -2.484; H 2.283 3.292 -2.769; H 1.414 2.044 -3.153; O 0.268 1.023 -4.071; H 0.348 0.041 -4.097; H -0.536 1.242 -4.593; O -0.598 -2.543 3.107; H -1.533 -2.297 3.180; H -0.558 -3.191 2.366; O -2.228 -2.056 -2.694; H -2.823 -2.792 -2.903; H -2.740 -1.221 -2.846; O 3.851 0.778 0.733; H 4.029 0.564 -0.207; H 3.752 -0.100 1.163"}], "run_times": ["a search by a learned potential (OrbMol-v2, with a cheap continuum), with single points by B3LYP-D4 in C-PCM water in PySCF, 3 runs (3 to 25 atoms): 18 to 179 s each on 8 vCPUs (AMD EPYC).", "relaxation of the likeliest forms by B3LYP-D4 in C-PCM water, in PySCF, 2 runs (19 to 25 atoms): 99 to 591 s each on 8 vCPUs (AMD EPYC, Intel Xeon).", "a search by a learned potential (OrbMol-v2, with a cheap continuum), with single points and forces by B3LYP-D4 in C-PCM water in PySCF, 2 runs (25 to 33 atoms): 411 to 815 s each on 8 vCPUs (AMD EPYC).", "relaxation of the likeliest forms by B3LYP-D4 in C-PCM water, in PySCF, 2 runs (3 to 11 atoms): 17 to 36 s each on 4 vCPUs (AMD EPYC).", "vibrations by B3LYP-D4 in C-PCM water, in PySCF, 2 runs (3 to 11 atoms): 5 to 100 s each on 4 vCPUs (AMD EPYC, Intel Xeon).", "def2-TZVPD single points in PySCF, in four functionals in SMD water, and in ωB97M-V also in C-PCM and a vacuum, 8 runs (3 to 27 atoms): 11 to 1,292 s each on 4 vCPUs (AMD EPYC, Intel Xeon).", "vibrations by B3LYP-D4 in C-PCM water, in PySCF, 5 runs (19 to 30 atoms): 238 to 1,498 s each on 16 vCPUs (AMD EPYC, Intel Xeon).", "a search of outer waters by a learned potential (OrbMol-v2, with a cheap continuum), 9 runs (47 to 66 atoms): 677 to 1,235 s each on 32 vCPUs (AMD EPYC, Intel Xeon).", "relaxation with outer waters by B3LYP-D4 in C-PCM water, in PySCF, 8 runs (47 to 63 atoms): 725 to 1,534 s each on 16 vCPUs (AMD EPYC, Intel Xeon).", "def2-TZVPD single points in PySCF, in three functionals in SMD water, 5 runs (47 to 55 atoms): 808 to 1,727 s each on 16 vCPUs (AMD EPYC, Intel Xeon).", "def2-TZVPD single points in PySCF, in three functionals in SMD water, 4 runs (61 to 66 atoms): 846 to 1,363 s each on 32 vCPUs (AMD EPYC, Intel Xeon).", "vibrations with outer waters by B3LYP-D4 in C-PCM water, in PySCF, 10 runs (47 to 63 atoms): 1,413 to 4,477 s each on 32 vCPUs (AMD EPYC, Intel Xeon).", "relaxation of the likeliest forms by B3LYP-D4 in C-PCM water, in PySCF (33 atoms): 1,327 s on 16 vCPUs (AMD EPYC).", "def2-TZVPD single points in PySCF, in four functionals in SMD water, and in ωB97M-V also in C-PCM and a vacuum, 2 runs (30 atoms): 816 to 868 s each on 8 vCPUs (AMD EPYC).", "relaxation with outer waters by B3LYP-D4 in C-PCM water, in PySCF (66 atoms): 879 s on 32 vCPUs (AMD EPYC)."]}